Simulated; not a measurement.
{"title": "HBr splitting its H–Br bond, from starts over Ru and O, on bare RuO₂(110)", "sort": "an etchant's dissociation", "process": "chemical etching, by neutral molecules or atoms in a vacuum, with no ions, light or solvent", "equation": "the surface + HBr(g) → Br (on 1 Ru) + H (on 1 O)", "notation": "A star marks an atom that is bound to the rest of the solid, a dot a dangling bond, and (g) one molecule or atom in the gas.", "surface": "bare RuO₂(110).", "molecules": ["HBr, hydrogen bromide"], "series": [{"series": "A molecule parts over two of the surface's atoms (the proton's relay: none; the surface: bare RuO₂(110); the atoms to which its halves are drawn: Ru and O)", "what_changes": "the etchant", "here": "HBr"}, {"series": "A molecule parts over two of the surface's atoms (the etchant: HBr; the proton's relay: none; the atoms to which its halves are drawn: a cation and O)", "what_changes": "the surface and its site", "here": "bare RuO₂(110); Ru and O"}], "method": {"slab": "The slab was cut from the bulk crystal, with 3 trilayers. The lowest is held at the bulk's places. For this record DFT relaxed all but the 36 held atoms of the slab's 108 (Ru₃₆O₇₂), in a periodic cell of 11.25 by 11.25 Å at 112° (1.18 nm²) that is 25 Å high.", "dft": "Plane-wave PAW DFT, with a cutoff of 540 eV (around which the plane waves fade out), a 3×3 mesh of k-points centred on Γ, Gaussian smearing of 0.2 eV and a dipole correction. Each gas is one molecule in a box, at the same cutoff. Structures were converged on r²SCAN+rVV10's own forces, to 0.03 eV/Å unless a doubt says otherwise, by our optimiser, in which a learned potential only chooses the next point. Each energy is then a single point with a search for lower electronic states, magnetic ones included. That search keeps the metal's magnetic order.", "search": "Paths were searched with the potential PET-MAD (PET-MAD-S 1.6, learned from r²SCAN without spin), with D3(BJ) added. From 2 choices of reacting atoms it relaxed 80 poses with the bonds half made, tried to climb from 1 of them to saddles, and drove the bonds from 10 other starts, and found 10 paths, repeats included. One of the lowest paths was then tried in DFT. A lower path, or another reaction altogether, may exist. Any barrier between the gas and the path's start wasn't searched for in DFT. Beside those counts, a second search from 21 new starts, with another learned potential, offered DFT no further path.", "zero_point_terms": "They are harmonic, from the vibrations of 11 atoms at and around the reacting bonds, with all the others held."}, "known_errors": ["This sort of step hasn't been checked against measurements. Where 17 saddles from the same search were set against experiments, mostly for small molecules on silicon and metals, r²SCAN+rVV10's energy from the gas was off by 0.38 eV on average (70% of their mean size), and too low in 16. In a related check of 14 measured bonds of H, O, Cl and I atoms to metals, r²SCAN+rVV10 overbound by a mean 12% (28% in the four with a halogen), where RPBE erred by 5%.", "In a random 44 steps with a whole barrier, a harder search from another seed moved that by a mean 0.04 eV (3%), and lowered no highest saddle by over 0.05 eV, but in two it found only a barrier 0.3 or 0.5 eV (5 or 48%) higher. Of eight with a partial or stray path, it lowered one by 1.05 eV (75% of those barriers' mean). Of 11 with no barrier, it gave a saddle in one. ", "Energies are electronic ones, extrapolated to no smearing, with no zero-point, thermal or entropy terms and no spin–orbit coupling. They hold for this slab and coverage, and the slab's size wasn't varied for this case."], "reacting_bonds": {"mechanism_searched": "The molecule's Br is drawn towards Ru, but may end elsewhere. Its H is drawn towards O, but may end elsewhere.", "site_and_mechanism": "over two atoms that aren't bonded", "bonds_to_break": ["Br109–H110"], "pairs_that_the_search_drew_together": ["Ru79–Br109", "O107–H110"]}, "outcome": "No barrier was found along this path. DFT followed it downhill to the reacted state. It starts 0.32 eV below the reactants apart, with the gas's nearest atom 2.7 Å from one of the surface's.", "values": [{"quantity": "barrier from the path's start to its end", "definition": "No saddle was found, in r²SCAN+rVV10. The other methods didn't test that.", "eV": {"r²SCAN+rVV10": 0.0}}, {"quantity": "reaction energy", "definition": "The energy of the path's end less that of the reactants apart. It's negative where the step releases energy. The product is the minimum in which this path ends, and may not be the lowest.", "eV": {"r²SCAN+rVV10": -2.36, "rev-vdW-DF2": -2.17, "RPBE": -1.48}, "zero_point_term_to_add_eV": {"r²SCAN+rVV10": 0.17}}], "notes": ["In rev-vdW-DF2 the atoms' moments differ much from r²SCAN+rVV10's in the surface before the step and the path's end.", "In RPBE the atoms' moments differ much from r²SCAN+rVV10's in the surface before the step and the path's end."], "states": {"about": "All of these are r²SCAN+rVV10's, unless a key names another method. An atom's number is its place in the cell, and a bonded neighbour is any atom within about 1.3 times the sum of the covalent radii, which at a saddle can be a mere contact. Energies count from the surface before the step, with any arriving gas far away. Stiff vibrations are the harmonic ones above 1300 cm⁻¹, of the atoms around the reacting bonds alone. Atoms' moments are Hirshfeld's. Where a molecule has no bound empty level, its LUMO is a state of its box. A d band's centre is taken from 10 eV below the Fermi level to 5 eV above. The dipole is the whole cell's, and is positive where its positive end is on top.", "in_order": [{"state": "the surface before the step", "is": "a minimum", "bonded_neighbours_Å": {"Ru79": "O67 1.85, O93 1.97, O91 1.97, O101 1.97, O100 1.97", "O107": "Ru88 1.91, Ru89 1.91"}, "bader_charges_e": {"Ru79": 1.74, "O107": -0.82}, "moments_muB": {"cell": 10.12, "Ru79": -0.88, "O107": 0.41}, "work_function_eV": 5.67, "d_band_centres_from_the_fermi_level_eV": {"Ru79": -1.42}, "cell's_moment_by_method_muB": {"r²SCAN+rVV10": 10.1, "rev-vdW-DF2": 6.4, "RPBE": 7.6}, "dipole_e_Å": 0.07}, {"state": "the arriving gas", "is": "a molecule of HBr", "lengths_Å": {"Br109–H110": 1.42}, "stiff_vibrations_per_cm": [2637], "bonded_neighbours_Å": {"Br109": "H110 1.42", "H110": "Br109 1.42"}, "bader_charges_e": {"Br109": -0.13, "H110": 0.13}, "homo_lumo_gap_eV": {"r²SCAN+rVV10": 6.8}}, {"state": "the path's start", "is": "no minimum, but the point from which DFT's free relaxation began, as the potential's search placed it", "energy_eV": -0.32, "lengths_Å": {"Br109–H110": 1.42, "Ru79–Br109": 4.07, "O107–H110": 2.73}}, {"state": "the path's end", "is": "a minimum", "energy_eV": -2.36, "lengths_Å": {"Br109–H110": 2.4, "Ru79–Br109": 2.47, "O107–H110": 0.98}, "stiff_vibrations_per_cm": [3504], "bonded_neighbours_Å": {"Ru79": "O67 1.96, O91 1.98, O93 1.98, O100 1.99, O101 1.99, Br109 2.47", "O107": "H110 0.98, Ru88 2.05, Ru89 2.05", "Br109": "Ru79 2.47", "H110": "O107 0.98"}, "bader_charges_e": {"Ru79": 1.74, "O107": -1.09, "Br109": -0.44, "H110": 0.6, "sum over the atoms from the gas": 0.16}, "moments_muB": {"cell": 9.33, "Ru79": -1.04, "O107": 0.07, "Br109": -0.07, "H110": 0.0}, "work_function_eV": 5.98, "dipole_e_Å": -0.12}]}, "structures": {"about": "Positions in Å of the reacting groups and the atoms that hold them, with the vacuum along +z. The minima and saddles are r²SCAN+rVV10's. The slab is periodic in its plane, so two bonded atoms may be printed a cell apart.", "the path's start": "O67 7.88 6.10 11.58; Ru79 7.88 6.09 13.44; Ru88 4.82 4.35 13.67; Ru89 7.39 2.61 13.67; O91 9.84 6.22 13.62; O93 7.27 7.96 13.62; O100 5.92 5.97 13.61; O101 8.49 4.22 13.62; O107 6.11 3.48 14.79; Br109 7.37 5.74 17.47; H110 6.62 4.55 17.25", "the path's end": "O67 7.89 6.10 11.61; Ru79 7.88 6.09 13.56; Ru88 4.79 4.38 13.59; Ru89 7.43 2.59 13.59; O91 9.85 6.21 13.59; O93 7.26 7.97 13.59; O100 5.89 5.96 13.54; O101 8.49 4.19 13.54; O107 6.11 3.48 14.88; Br109 7.83 6.01 16.03; H110 6.51 4.07 15.55"}, "notes_on_the_results": {"doubts": ["This slab's lowest state is magnetic in r²SCAN+rVV10, and more weakly so in RPBE, which wasn't checked against a measurement."]}, "run_times": ["search for the step's paths with the learned potential PET-MAD and D3(BJ) (110 atoms): 411 s on 16 vCPUs (AMD EPYC).", "starts for a second search with the learned potential PET-MAD and D3(BJ) (110 atoms): 230 s on 8 vCPUs (AMD EPYC).", "searches for saddles and their ends with a learned potential, and not DFT (110 atoms): 2 s on one shared H100.", "r²SCAN+rVV10 relaxation, with the learned potential PET-MAD choosing the steps (108 atoms): 795 s on 32 vCPUs (Intel Xeon).", "r²SCAN+rVV10 single point, with a search for lower electronic states, 3 runs (108 to 110 atoms): 318 to 888 s each on 32 vCPUs (AMD EPYC, AMD EPYC 9755).", "r²SCAN+rVV10 relaxation of a molecule in the DFT code, with the learned potential PET-MAD choosing the steps (2 atoms): 13 s on 8 vCPUs (AMD EPYC).", "r²SCAN+rVV10 single point of a molecule in the DFT code, with a search for lower electronic states (2 atoms): 16 s on 8 vCPUs (AMD EPYC).", "r²SCAN+rVV10 search for saddles and their ends in the DFT code, with the learned potential PET-MAD choosing the steps (110 atoms): 1,037 s on 32 vCPUs (AMD EPYC).", "rev-vdW-DF2 single point of a molecule in the DFT code, with a search for lower electronic states (2 atoms): 11 s on 8 vCPUs (AMD EPYC).", "RPBE single point of a molecule in the DFT code, with a search for lower electronic states (2 atoms): 6 s on 8 vCPUs (AMD EPYC).", "rev-vdW-DF2 single point, with a search for lower electronic states, 2 runs (108 to 110 atoms): 725 to 813 s each on 32 vCPUs (AMD EPYC).", "RPBE single point, with a search for lower electronic states, 2 runs (108 to 110 atoms): 352 to 703 s each on 32 vCPUs (AMD EPYC, Intel Xeon).", "r²SCAN+rVV10 force constants by finite differences in the DFT code, 2 runs (108 to 110 atoms): 2,621 to 8,168 s each on 32 vCPUs (AMD EPYC, Intel Xeon).", "r²SCAN+rVV10 force constants by finite differences in the DFT code (2 atoms): 20 s on 8 vCPUs (AMD EPYC)."]}